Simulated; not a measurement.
{"formula": "LiLa4CoO8", "space_group": "Cmmm", "property": "band gap", "method": {"name": "HSE06, without phonons or spin–orbit coupling", "program": "dft", "known_error": "In our tests on 44 magnetic insulators of 3d metals, HSE06 missed the measured gap, mostly an edge of absorption, by 0.7 eV on average, and was usually too wide."}, "notes": ["Whether the gap is direct is judged in the zone of the magnetic cell, which is twice as large as the crystal's primitive cell and folds its bands.", "Excitations within a partly filled d shell can absorb light far below this gap.", "The remaining notes are on the crystal's structure and ground state.", "r²SCAN+U can choose the wrong magnetic order, or give one to a crystal that really has none."], "structure": {"cell": {"a": 5.301, "b": 12.978, "c": 5.304}, "sites": [["Li", "2a", 0, 0, 0], ["La", "4i", 0, 0.3619, 0], ["La", "4j", 0, 0.1373, 0.5], ["Co", "2c", 0.5, 0, 0.5], ["O", "4i", 0, 0.1804, 0], ["O", "4j", 0, 0.3212, 0.5], ["O", "8o", 0.2546, 0, 0.2556]], "relaxed_in": "r²SCAN+U (U = 2.3 eV on Co)", "starting_structure": "a calculated one from the Materials Project"}, "values": {"band_gap_eV": 3.4, "gap_type": "indirect", "least_direct_gap_eV": 3.51, "sizes_of_the_largest_moments_within_atomic_spheres_μB": {"Co": 1.7}}, "ground_state": {"method": "r²SCAN+U", "program": "dft", "energy_above_hull_meV_per_atom": 0, "band_gap_eV": 2.32, "magnetic_order": "antiferromagnetic"}, "run_times": {"this_property": ["HSE06 single point with band energies (28 atoms, 18 k-points, bands at 7 k-points, spin-polarised): 57 s on 16 vCPUs (AMD EPYC)."]}}